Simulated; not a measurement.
{"formula": "SrSnV2O8", "space_group": "C2/c", "property": "point defect", "of": {"defect": "N on O's site", "site": ["O", "8f", 0.2254, 0.2254, 0.2083]}, "method": {"name": "r²SCAN supercell at one k-point, searched from several starting structures in PBEsol, corrected for its size, and set against HSE06's band edges", "program": "VASP 6.6.1, with our DFT code for the band edges and the permittivity, and pydefect 0.10.1 for the correction", "known_error": "Twenty-four acceptors' levels were 0.26 eV from measured ones on average, and mostly too deep; formation energies were 0.5 eV off for Schottky and Frenkel pairs, nearly all in halides, and a like calculation of neutral oxygen vacancies was 0.8 eV off."}, "notes": ["The remaining notes are on the crystal's structure and ground state.", "In our tests on thirteen oxides of pentavalent V, the gap in r²SCAN was from 13% narrower than the measured one to 30% wider, and more often wider."], "caution": "Some of these results are doubtful; see the notes after them.", "values": {"host_band_gap_eV": 4.86, "stable_charges": [3, 2, 0, -1], "further_charges_may_be_stable": true, "transition_levels": [{"charges": "+3/+2", "above_valence_band_eV": 0.57, "below_conduction_band_eV": 4.28}, {"charges": "+2/0", "above_valence_band_eV": 1.98, "below_conduction_band_eV": 2.88}, {"charges": "0/-1", "above_valence_band_eV": 2.37, "below_conduction_band_eV": 2.48}], "formation_energy_with_fermi_level_at_valence_band_top_eV": {"+3": -0.28, "+2": 0.29, "+1": 2.37, "0": 4.25, "-1": 6.62}, "formation_energy_with_fermi_level_in_mid_gap_eV": 4.2, "growth_for_these_energies": {"favours_the_defect": "most", "chemical_potentials_from_elements_at_0_K_eV": {"N": -1.03, "O": -1.79}, "in_equilibrium_with": ["N₂ gas at 1000 K and 1 bar", "solid SnO₂ from the Materials Project", "solid Sr₂V₃O₉ from the Materials Project", "solid SrV₄O₁₀ from the Materials Project"]}, "unpaired_electrons": {"+3": 0, "+2": 1, "0": 1, "-1": 0}, "capture_of_a_carrier": {"charge_before": 0, "captures": "electron", "zero_phonon_line_eV": 2.48, "relaxation_energy_eV": 0.95, "mean_phonon_energy_meV": 72, "huang_rhys_factor": 13.1, "classical_barrier_to_nonradiative_capture_eV": 0.62, "emission_peak_if_radiative_eV": 1.53, "emission_width_at_300_K_eV": 0.66}}, "structure": {"cell": {"a": 16.718, "b": 5.669, "c": 8.583, "beta": 118.91}, "sites": [["Sr", "4e", 0, 0.6724, 0.25], ["Sn", "4c", 0.25, 0.25, 0], ["V", "8f", 0.1404, 0.2327, 0.2611], ["O", "8f", 0.0396, 0.2804, 0.087], ["O", "8f", 0.1375, 0.0408, 0.8557], ["O", "8f", 0.1589, 0.4722, 0.4033], ["O", "8f", 0.2254, 0.2254, 0.2083]], "relaxed_in": "r²SCAN", "starting_structure": "a guess, made by putting other elements into another crystal's structure, and relaxing or resizing it with learned potentials"}, "ground_state": {"method": "r²SCAN", "program": "our DFT code", "energy_above_hull_meV_per_atom": 0, "magnetic_order": "none"}, "notes_on_the_results": {"notes": ["Charges from +3 to −1 were calculated, in a supercell of 96 atoms whose images lie 10.3 Å apart. There, at one mean-value k-point, away from Γ, VASP relaxed 19 defect structures with PBEsol, and then, with r²SCAN, the best at each charge that the defect held. A relaxation stops, often at its first step in the second functional, once it is predicted to gain under 4 meV more in the first or 8 meV in the second, and that gain is counted. One that runs out of steps may have up to 50 meV left. The size correction (after Kumagai and Oba) uses a static permittivity of 7.3 to 10.4 by axis. Of three sites it is on the one that is lowest at a charge of −1, by 0.03 and 0.28 eV in PBEsol. Its other charges were started only there, and on another site its levels may differ. Of the four sites that O has, only three were calculated.", "Aligned by the mean electrostatic potential, HSE06's valence-band top lies 0.72 eV below r²SCAN's, and its conduction-band bottom 0.49 eV above r²SCAN's, whose gap is 3.65 eV with the supercell's settings. These values leave out spin–orbit coupling, which hardly changes the ground state's gap. Unless it is said below, a deep level stays put while those edges move, so its depth changes by that edge's shift.", "The level (+2/0) takes more than one electron at once, but there the charge +1 lies 0.09 eV higher, so near that a negative U isn't shown.", "At a charge of −1, it has 1 V at 1.67 Å and 1 Sn at 2.00 Å, where O had 1 V at 1.69 Å and 1 Sn at 2.02 Å. At a charge of 0, with one unpaired electron and 65% of the atoms' spin on one N, it has 1 V at 1.74 Å and 1 Sn at 2.07 Å, where O had 1 V at 1.69 Å and 1 Sn at 2.02 Å. At a charge of +2, with one unpaired electron and 87% of the atoms' spin on one N and one O, it has 1 O at 1.32 Å, 1 V at 1.87 Å and 1 Sn at 2.16 Å, where O had 1 V at 1.69 Å and 1 Sn at 2.02 Å, and lies 0.4 Å off the site, and one O atom has moved 1.2 Å towards the defect's site. At a charge of +3, it has 1 O at 1.26 Å, where O had 1 V at 1.69 Å and 1 Sn at 2.02 Å (of which 1 Sn is now 2.32 Å away and 1 V is now 1.96 Å away), and lies 0.6 Å off the site, and one O atom has moved 1.4 Å towards the defect's site.", "At a charge of +1 it or the atoms near it can rearrange, but the best such structure that was found misses being stable by 0.09 eV where it comes nearest: it has 1 O at 1.42 Å, 1 V at 1.86 Å and 1 Sn at 2.18 Å, where O had 1 V at 1.69 Å and 1 Sn at 2.02 Å, and lies 0.8 Å off the site, and one O atom has moved 0.7 Å towards the defect's site.", "At a charge of 0 the defect can capture an electron from the conduction-band bottom, which frees 2.48 eV. The atoms then move, by 2.6 amu^½ Å in mass-weighted distance, and give 0.95 eV to phonons, so the emission peaks at 1.53 eV. Of that relaxation, 0.28 eV is the correction for the cell's size, mostly for the ions' polarisation beyond it. The motion and its forces are only those within the cell. By the forces that set off that motion, the phonons' mean energy is 72 meV, and so the Huang–Rhys factor is 13. That makes the band 0.62 eV wide at half its height in the cold, and 0.66 eV at 300 K. The two states' parabolas cross 0.62 eV up, which is the classical barrier to capture without light. Any error in HSE06's gap passes into these energies. Stiff modes rule the phonons' mean energy, so the Huang–Rhys factor is a lower bound. The electron is taken from its band's edge, though by this method it first traps itself in this crystal, by 0.58 eV, which would lower the zero-phonon line by as much. In our tests in GaN, this method's emission peaks were 0.15 to 0.9 eV too low.", "N₂ and O₂ are taken as no richer than at 1000 K and 1 bar, and all else is at 0 K. With the Fermi level less than 0.09 eV above the valence-band top its energy is below zero, so it would form until it had pushed the Fermi level back.", "The size correction reaches 1.6 eV, so the energy at a charge of +3 is less sure. The level (+3/+2) lies inside r²SCAN's own valence band, and would leave the gap if it moved with that edge to HSE06's. By this method, the last hole at a charge of +3 is bound hardly more deeply, if at all, than one that traps itself in the perfect crystal, which gains 0.51 eV with its self-interaction avoided. So it may belong or pass to the host, and that charge may not be stable. Only the nearest neighbours are listed, so longer bonds may be left out. In such a compound of V, HSE06's gap may be too wide as well as too narrow, and the levels' depths err with it. The edges' error also passes into the formation energies of charged states, and of those with a shallow or localised carrier."]}, "run_times": {"this_property": ["Our DFT code, HSE06 single point with band energies (24 atoms, 16 k-points, bands at 2 k-points): 61 s on 16 vCPUs (Intel Xeon).", "Our DFT code, r²SCAN single point with band energies (24 atoms, 60 k-points, bands at 4 k-points): 9 s on 16 vCPUs (Intel Xeon).", "Our DFT code, r²SCAN DFPT Γ-point phonons, permittivity and Born charges with their ground state (24 atoms, 24 k-points, further k-points of its own for the field's response): 54 s on 16 vCPUs (Intel Xeon).", "pydefect, finite-size charge corrections, 22 runs: 2 to 4 s each on 4 vCPUs, summing to 62 s.", "Its runs, timed or not, include those on the perfect crystal, and any on an element, but not those behind its hull of competing phases."]}}